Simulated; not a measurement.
{"series": "Capture at the levels of Sc_Zr in monoclinic ZrO₂", "what_changes": "the charge", "about": "These values are gathered from the members' own records, and the series may have further members that aren't given here. A pair of members is compared in the methods that have both. The methods disagree on it if two put it in opposite orders, each by more than any stated margin, and it's otherwise too close to tell if one is within that margin. Signs are counted likewise. A percentage is null where the mean size is within the margin. Agreement between methods doesn't show that they're right.", "quantities": [{"quantity": "the level above the valence band, in eV", "methods_and_checks": ["DFT, in supercells of 120 to 224 sites, with the screened hybrid HSE06, r²SCAN with 1/ε∞ of exact exchange (DD-r²SCAN), the middle-range hybrid HISS and plain r²SCAN. Each has its own band edges and its own curves, along the line between the two charges' minima. A small v is a vacancy. HSE06's levels passed their lab check, missing 55 measured ones, mostly in Si, Ge and GaN, by 0.13 eV on average (10% of the gap), while HISS's and r²SCAN's failed it. HSE06's differences within a host missed by 0.14 eV, nearly their own mean size, its only three in oxides were about 0.4 eV too shallow, and no gate oxide or silicon nitride was checked."], "members": [{"member": "(+1/0)", "note": "Its own record has further notes. The search for starts, in HSE06 or r²SCAN, met a state well under its own lowest Sc_Zr(+1), at this charge or another, in which the host had rearranged further or another defect had formed. That state wasn't taken as a start. The search for starts, in HSE06 or r²SCAN, met a state well under its own lowest Sc_Zr(0), at this charge or another, in which the host had rearranged further or another defect had formed. That state wasn't taken as a start.", "HSE06": 0.44, "DD-r²SCAN": 0.85, "HISS": 0.96}, {"member": "(0/-1)", "note": "Its own record has further notes. The search for starts, in HSE06 or r²SCAN, met a state well under its own lowest Sc_Zr(0), at this charge or another, in which the host had rearranged further or another defect had formed. That state wasn't taken as a start.", "HSE06": 0.62, "DD-r²SCAN": 1.04, "HISS": 1.17, "r²SCAN": 0.08}], "agreement": {"margin": 0.03, "all methods": {"on_each_member's_sign": {"agree": 2, "disagree": 0}, "on_each_pair's_order": {"disagree": 0}}, "DD-r²SCAN against HSE06": {"on_each_member's_sign": {"agree": 2, "disagree": 0}, "on_each_pair's_order": {"disagree": 0}, "mean_difference": 0.415, "mean_absolute_difference_as_percent_of_the_mean_size": 78.3, "mean_absolute_difference_in_changes_between_members_as_percent_of_their_mean_size": 5.6}, "HISS against HSE06": {"on_each_member's_sign": {"agree": 2, "disagree": 0}, "on_each_pair's_order": {"disagree": 0}, "mean_difference": 0.535, "mean_absolute_difference_as_percent_of_the_mean_size": 100.9, "mean_absolute_difference_in_changes_between_members_as_percent_of_their_mean_size": 16.7}}}, {"quantity": "the mean of the two charges' relaxation energies, in eV", "methods_and_checks": ["DFT, in supercells of 120 to 224 sites, with the screened hybrid HSE06, r²SCAN with 1/ε∞ of exact exchange (DD-r²SCAN), the middle-range hybrid HISS and plain r²SCAN. Each has its own band edges and its own curves, along the line between the two charges' minima. A small v is a vacancy. These missed their lab check: 20 in HSE06, mostly in GaN, were too large by 0.17 eV on average (53% of their mean), as an offset and not a factor, though changes within a host were good to 28%."], "members": [{"member": "(+1/0)", "note": "Its own record has further notes. HSE06's, DD-r²SCAN's and HISS's rest on an extended curve.", "HSE06": 1.12, "DD-r²SCAN": 1.2, "HISS": 1.4}, {"member": "(0/-1)", "note": "Its own record has further notes. HSE06's, DD-r²SCAN's, HISS's and r²SCAN's rest on an extended curve.", "HSE06": 1.19, "DD-r²SCAN": 1.24, "HISS": 1.44, "r²SCAN": 0.31}], "agreement": {"margin": 0.03, "all methods": {"on_each_member's_sign": {"agree": 2, "disagree": 0}, "on_each_pair's_order": {"disagree": 0}}, "DD-r²SCAN against HSE06": {"on_each_member's_sign": {"agree": 2, "disagree": 0}, "on_each_pair's_order": {"disagree": 0}, "mean_difference": 0.065, "mean_absolute_difference_as_percent_of_the_mean_size": 5.6, "mean_absolute_difference_in_changes_between_members_as_percent_of_their_mean_size": 42.9}, "HISS against HSE06": {"on_each_member's_sign": {"agree": 2, "disagree": 0}, "on_each_pair's_order": {"disagree": 0}, "mean_difference": 0.265, "mean_absolute_difference_as_percent_of_the_mean_size": 22.9, "mean_absolute_difference_in_changes_between_members_as_percent_of_their_mean_size": 42.9}}}, {"quantity": "the classical barrier to capturing a hole, in eV, where the level is in the gap and the curves give one under 2.5", "methods_and_checks": ["DFT, in supercells of 120 to 224 sites, with the screened hybrid HSE06, r²SCAN with 1/ε∞ of exact exchange (DD-r²SCAN), the middle-range hybrid HISS and plain r²SCAN. Each has its own band edges and its own curves, along the line between the two charges' minima. A small v is a vacancy. These missed their lab check: half of 16 in HSE06 were 0.12 to 2.3 eV where the measured activation energy is under 0.09, so a high one doesn't show that the real capture is slow."], "members": [{"member": "(+1/0)", "note": "Its own record has further notes. HSE06's, DD-r²SCAN's and HISS's rest on an extended curve.", "DD-r²SCAN": 0.02, "HISS": 0.04}, {"member": "(0/-1)", "note": "Its own record has further notes. HSE06's, DD-r²SCAN's, HISS's and r²SCAN's rest on an extended curve.", "HSE06": 0.05, "DD-r²SCAN": 0.0, "HISS": 0.01, "r²SCAN": 0.04}]}]}